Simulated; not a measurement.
{"formula": "LaCdAsO", "space_group": "P4/nmm", "property": "electric field gradients and quadrupole couplings", "method": {"name": "r²SCAN", "program": "dft", "known_error": "In our tests on 74 crystals, 83 quadrupole couplings of various elements lay typically 10% from the measured ones, and within 25% four times in five, though small ones can be far off."}, "notes": ["The gradients are for atoms at rest. Vzz is the tensor's principal value of largest size. A coupling is the size of eQVzz/h, for the isotope's tabulated quadrupole moment Q (Stone, IAEA, INDC(NDS)-0833, 2021).", "The remaining notes are on the crystal's structure and ground state.", "The gap in r²SCAN is typically 20 to 30% too narrow, by our tests."], "structure": {"origin_choice": 2, "cell": {"a": 4.229, "c": 9.303}, "sites": [["La", "2c", 0.25, 0.25, 0.3758], ["Cd", "2a", 0.75, 0.25, 0], ["As", "2c", 0.25, 0.25, 0.8095], ["O", "2b", 0.75, 0.25, 0.5]], "relaxed_in": "r²SCAN", "starting_structure": "a calculated one, made by putting other elements into a structure from the Materials Project or the Crystallography Open Database and relaxing it with the learned potential PET-OMat"}, "values": {"sites": {"La": {"Vzz_1e21_V_per_m2": 13.0, "asymmetry": 0.0, "isotope": "139La", "quadrupole_coupling_size_MHz": 64.9, "highest_NQR_line_MHz": 13.9}, "Cd": {"Vzz_1e21_V_per_m2": -2.26, "asymmetry": 0.0}, "As": {"Vzz_1e21_V_per_m2": 5.35, "asymmetry": 0.0, "Vzz_axis": "along c", "isotope": "75As", "quadrupole_coupling_size_MHz": 40.2, "highest_NQR_line_MHz": 20.1}, "O": {"Vzz_1e21_V_per_m2": -0.091, "asymmetry": 0.0, "isotope": "17O", "quadrupole_coupling_size_MHz": 0.056, "highest_NQR_line_MHz": 0.017}}}, "ground_state": {"method": "r²SCAN", "program": "dft", "energy_above_hull_meV_per_atom": 0, "magnetic_order": "none"}, "notes_on_the_results": {"notes": ["By Löwdin's projections, As's p orbital along the axis of Vzz holds 1.44 electrons, and the two across it 1.49 each on average. These counts move charge from anions to cations, so they compare only between sites with like neighbours, and to about 0.03 electron. In our tests an imbalance of under 0.2 electron followed the gradient poorly."]}, "run_times": {"this_property": ["r²SCAN single point with electric field gradients (8 atoms, 256 k-points): 7 s on 4 vCPUs (AMD EPYC).", "r²SCAN single point (8 atoms, 256 k-points): 9 s on 4 vCPUs (AMD EPYC).", "Together these used 64 vCPU-seconds."]}}